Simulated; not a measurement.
{"step": "N(CH3)3* → CH3N(CH2)CH3* + H*", "face": "NiAl(100)", "about": "Part of a network of reactions for the thermal atomic layer deposition of NiAl on itself. The slab was cut from the crystal at rev-vdW-DF2's lattice (a = 2.881 Å), and is 8.6 Å thick, with its lowest 57% of atoms held and Al outermost. In rev-vdW-DF2 its surface energy is 26% above that of the lowest face that was tried, (110), at chemical potentials midway between those of the film's equilibria with its two neighbouring solids. In rev-vdW-DF2's tests of this slab with Cl, CO and an adatom, a finer k-mesh than the energies' moved an energy of adsorption by up to 0.02 eV (1.4%), a wider cell (where the site was the same) by 0.007 eV (0.4%), and more held layers by 0.03 eV (1.9%), where the percentages are of those energies' mean size.", "method": "Plane-wave PAW DFT in our DFT code. rev-vdW-DF2 made the structures and vibrations, from starts that learned potentials proposed, and r²SCAN+rVV10, optB88-vdW and RPBE are single points on those structures. optB88-vdW is close kin to rev-vdW-DF2, so their agreement shows little, and RPBE has no dispersion, so it binds large fragments too weakly. A star marks what is adsorbed. Each fragment is alone in its cell on a clean face, where a film that grows is crowded and rough. Energies are electronic, with no zero-point energy unless they say so. The slab is Al48Ni36, with its lowest 48 atoms held, in a cell of 1.00 nm² by 25 Å, with a dipole correction. Its k-mesh is 2×2 shifted for structures and 3×3 shifted for energies, which are extrapolated from a Gaussian smearing of 0.2 eV. Each energy had a search for lower electronic states. rev-vdW-DF2's also tested for a magnet, and the other methods have spin only where it found one. Wavenumbers are with the slab held still, so by the reduced mass the stretch of a bond to one of its atoms is too low, by up to about half where that atom is much the lighter. Reactants and products are each at their lowest found, and apart, from runs that aren't among those timed here. Free molecules and solids were relaxed in rev-vdW-DF2 too, in cells and meshes of their own, and each method has one cutoff for them and the slab. Atoms count as bonded within 1.22 times the sum of their covalent radii plus 0.1 Å, and hollows of different stacking aren't told apart.", "search": "The learned potential PET-MAD began 18 scans and 40 guesses with the bonds half made, and refined the lowest, which it also tried at 24 other places. Another learned potential climbed from 32 copies of the lowest tops. DFT tried 2 of the lowest paths, and a lower one may exist. Moves between sites and conformers are taken to be faster than the step. One calculator jumped between all these structures, which is the likely cause of any warning on its trajectory's energy.", "known_errors": ["Against 15 barriers of small molecules on Ru, Rh, Ir and NiAl, derived from measurements (three are those of functionals that match molecular beams, one of them RPBE), the mean absolute error was 0.41 eV (46% of the mean size) in rev-vdW-DF2, 0.50 (55%) in r²SCAN+rVV10, 0.35 (39%) in optB88-vdW and 0.16 (18%) in RPBE. On average rev-vdW-DF2 put the 7 from the gas 0.56 eV (77%) too low, the 5 splittings on the surface 0.29 eV (31%) too low and the 3 recombinations 0.28 eV (22%) too high. In rev-vdW-DF2, 29 differences between them of over 0.2 eV (0.87 on average) were 58% off, and 86% had the right sign. So rev-vdW-DF2 missed our pass mark (0.2 eV and 25%, with differences under 50% off and 85% right in sign). RPBE met it. Trends between faces are barely tested. No measured case had a halogen, a precursor or a large ligand, or was on Mo or a silicide.", "A random 162 steps were searched again on PET-MAD alone, about three times as hard and from another seed. In rev-vdW-DF2 its top was over 0.1 eV lower (about 14% of a typical barrier) in 24, and that much higher in 11. Only 10 of the lower ones were converged saddles that lead to the products, and those were at most 0.5 eV lower.", "As a test of the program alone, VASP made r²SCAN+rVV10 single points on the same structures for 1099 steps of smaller fragments without spin. Its barriers differed from our DFT code's by a mean 0.004 eV (0.6% of their mean size), and by at most 0.03."], "outcome": "The top is a saddle that was converged on DFT's forces, with a negative curvature along its mode. DFT relaxations from its two sides gave the structures before and after it. Those could stop at 0.05 eV/Å, so either may be a shelf and no true minimum.", "top_above_the_reactants_eV": {"rev-vdW-DF2": 1.11, "r²SCAN+rVV10": 1.12, "optB88-vdW": 1.17, "RPBE": 1.29, "range": "0.18 eV, 15% of their mean size (0.06 eV without RPBE)"}, "top_above_the_free_molecule_eV": {"rev-vdW-DF2": -0.08, "r²SCAN+rVV10": -0.16, "optB88-vdW": -0.08, "RPBE": 0.94, "range": "1.10 eV, 349% of their mean size (0.08 eV without RPBE)", "signs": "differ, but only by RPBE's"}, "reaction_energy_eV": {"rev-vdW-DF2": -0.71, "r²SCAN+rVV10": -0.79, "optB88-vdW": -0.77, "RPBE": -0.56, "range": "0.23 eV, 33% of their mean size (0.08 eV without RPBE)", "signs": "agree"}, "rates": {"about": "By transition-state theory, at kT/h over the highest in free energy of the top and the two sides, with no tunnelling, diffusion or count of equivalent paths. Where two fragments meet, a constant is per site, and is to be multiplied by both coverages. The adsorbate's atoms vibrate harmonically on a rigid slab, with imaginary modes and those under 50 cm⁻¹ raised to that, which understates the entropy of what is loosely bound.", "°C": [200, 300, 400], "forward": {"rev-vdW-DF2_zero_point_change_to_the_top_eV": -0.21, "rev-vdW-DF2_prefactor_over_the_top_at_300_°C_per_s": "1.8e+12", "log10_rate_constant_per_s": {"rev-vdW-DF2": [2.6, 4.4, 5.6], "r²SCAN+rVV10": [2.5, 4.3, 5.5], "optB88-vdW": [2.0, 3.8, 5.1], "RPBE": [0.7, 2.8, 4.2], "range": [1.9, 1.6, 1.4], "range_without_RPBE": [0.6, 0.6, 0.5]}}, "backward": {"rev-vdW-DF2_zero_point_change_to_the_top_eV": -0.05, "rev-vdW-DF2_prefactor_over_the_top_at_300_°C_per_s": "4.1e+12", "log10_rate_constant_per_s": {"rev-vdW-DF2": [-6.2, -2.9, -0.6], "r²SCAN+rVV10": [-7.2, -3.7, -1.3], "optB88-vdW": [-7.5, -4.0, -1.5], "RPBE": [-6.5, -3.1, -0.8], "range": [1.3, 1.1, 0.9], "range_without_RPBE": [1.3, 1.1, 0.9]}}, "from_the_gas": {"about": "Of an ideal gas that is trapped at every collision, and then either leaves or takes this step, on 15 sites a nm².", "collisions_per_site_and_s_at_10_Pa": [11000.0, 9500.0, 8800.0], "log10_chance_per_collision": {"rev-vdW-DF2": [-2.6, -2.9, -3.0], "r²SCAN+rVV10": [-1.8, -2.2, -2.4], "optB88-vdW": [-2.6, -2.9, -3.0], "RPBE": [-13.5, -11.9, -10.7], "range": [11.7, 9.7, 8.3], "range_without_RPBE": [0.8, 0.7, 0.6]}}}, "in_rev-vdW-DF2": {"apart": {"N(CH3)3*": "N to 1 Al", "CH3N(CH2)CH3*": "C to 1 Al; N to 1 Al", "H*": "H to 1 Al"}, "along_the_path": {"before": {"eV_against_the_top_on_the_structures_mesh": -1.16, "parting_C6–H7_Å": 1.1, "bonded": "N to 1 Al"}, "top": {"eV_against_the_top_on_the_structures_mesh": 0.0, "parting_C6–H7_Å": 1.49, "bonded": "N to 1 Al; C to 1 Al; H to 1 Al"}, "after": {"eV_against_the_top_on_the_structures_mesh": -1.81, "parting_C6–H7_Å": 3.18, "bonded": "N to 1 Al; C to 1 Al; H to 1 Al"}}, "at_the_top": {"bonds_to_the_slab_Å": {"N5–Al(s)": [2.15], "C6–Al(s)": [2.28], "H7–Al(s)": [1.92]}, "own_bonds_Å": {"C1–N5": 1.49, "N5–C6": 1.5, "N5–C10": 1.49}, "bader_charge_e": -0.83, "bader_charges_e": {"C1": 0.27, "N5": -1.11, "C6": -0.12, "C10": 0.27}, "work_function_eV": {"clean": 4.22, "with_it": 3.28}, "largest_move_of_a_slab_atom_Å": 0.15, "wavenumbers_cm-1": "1383i 92 106 151 196 216 265 276 341 418 449 515 626 774 870 938 971 1044 1070 1077 1160 1204 1214 1246 1376 1391 1408 1416 1428 1435 1446 2791 2903 2911 2951 2974 2985 3007 3018", "structure_Å": "C1 0.00 0.00 2.92; H2 0.80 0.60 2.47; H3 0.28 -0.25 3.96; H4 -0.94 0.58 2.91; N5 -0.18 -1.25 2.13; C6 1.09 -2.04 2.11; H7 0.72 -3.28 1.38; H8 1.22 -2.60 3.05; H9 1.94 -1.32 2.04; C10 -1.25 -2.04 2.81; H11 -1.32 -3.04 2.35; H12 -0.98 -2.17 3.87; H13 -2.21 -1.52 2.72; Al(s) -0.65 -0.82 0.07; Al(s) 1.72 -2.46 -0.04"}}, "notes": ["No barrier was sought between the gas and its adsorbed state."], "run_times": ["a search for a fragment's poses with the learned potential PET-MAD (97 atoms): 442 s on 16 vCPUs (AMD EPYC).", "a search for a step's saddles with the learned potential PET-MAD (97 atoms): 1,042 s on 16 vCPUs (Intel Xeon).", "rev-vdW-DF2 search for a saddle and its ends in our DFT code, with the learned potential PET-MAD choosing the steps (97 atoms): 1,027 s on 16 vCPUs (Intel Xeon).", "rev-vdW-DF2 relaxation of a slab in our DFT code (84 atoms): 53 s on 16 vCPUs (Intel Xeon).", "rev-vdW-DF2 single point on a slab in our DFT code, with a search for lower electronic states, 3 runs (84 to 97 atoms): 25 to 516 s each on 16 vCPUs (AMD EPYC, Intel Xeon).", "r²SCAN+rVV10 single point on a slab in our DFT code, with a search for lower electronic states, 2 runs (84 to 97 atoms): 182 to 214 s each on 16 vCPUs (Intel Xeon).", "optB88-vdW single point on a slab in our DFT code, with a search for lower electronic states, 2 runs (84 to 97 atoms): 37 to 181 s each on 16 vCPUs (AMD EPYC, Intel Xeon).", "RPBE single point on a slab in our DFT code, with a search for lower electronic states, 2 runs (84 to 97 atoms): 58 to 80 s each on 16 vCPUs (Intel Xeon).", "searches for saddles and their ends with a learned potential, and not DFT (97 atoms): 6 s on one shared H100.", "rev-vdW-DF2 force constants of an adsorbate by finite differences in our DFT code, 3 runs (97 atoms): 256 to 598 s each on 16 vCPUs (AMD EPYC, Intel Xeon)."]}